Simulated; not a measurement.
{"formula": "Cu2FeTi3(PO4)6", "space_group": "P1", "property": "magnetic moments under pressure", "method": {"name": "r²SCAN+U (U = 2.5 eV on Fe and 1.4 eV on Ti), from cells of slightly less and more volume with the shape and atoms relaxed, at 0 K", "program": "dft", "known_error": "In our tests of r²SCAN on three strongly magnetic metals, the net moment's fall with pressure was within 12% of the measured one in two of them, but three times too small in YFe₂, and in 29 crystals whose d ln m/d ln V was 1 or more, another meta-GGA found no magnetic order in half, and typically differed by a factor of two in the rest."}, "notes": ["The remaining notes are on the crystal's structure and ground state.", "r²SCAN binds monovalent Cu in oxides too weakly against divalent Cu and the metal, by about 0.1 eV for each Cu atom in our test against measurement. So it makes Cu₂O unstable against CuO and Cu, though the real one is stable.", "r²SCAN+U can choose the wrong magnetic order, or give one to a crystal that really has none."], "caution": "Some of these results are doubtful; see the notes after them.", "structure": {"cell": {"a": 8.463, "b": 8.559, "c": 8.59, "alpha": 90.96, "beta": 119.12, "gamma": 119.6}, "sites": [["Cu", "1a", 0, 0, 0], ["Cu", "1a", 0.0413, 0.5654, 0.6398], ["Fe", "1a", 0.7414, 0.6918, 0.4832], ["Ti", "1a", 0.315, 0.9105, 0.2827], ["Ti", "1a", 0.3191, 0.4091, 0.7761], ["Ti", "1a", 0.7523, 0.1915, 0.0022], ["P", "1a", 0.2387, 0.5178, 0.3898], ["P", "1a", 0.247, 0.008, 0.5996], ["P", "1a", 0.5207, 0.2989, 0.1688], ["P", "1a", 0.5353, 0.8005, 0.0961], ["P", "1a", 0.8237, 0.5815, 0.8764], ["P", "1a", 0.8256, 0.0974, 0.6687], ["O", "1a", 0.0028, 0.2899, 0.6819], ["O", "1a", 0.0029, 0.7783, 0.04], ["O", "1a", 0.0473, 0.3272, 0.2287], ["O", "1a", 0.0697, 0.8164, 0.587], ["O", "1a", 0.218, 0.5111, 0.5603], ["O", "1a", 0.2208, 0.6805, 0.3313], ["O", "1a", 0.2211, 0.9907, 0.4094], ["O", "1a", 0.2265, 0.1713, 0.6394], ["O", "1a", 0.3393, 0.1296, 0.1785], ["O", "1a", 0.3567, 0.6306, 0.908], ["O", "1a", 0.3999, 0.3555, 0.006], ["O", "1a", 0.4149, 0.8582, 0.1444], ["O", "1a", 0.4547, 0.5539, 0.443], ["O", "1a", 0.4726, 0.059, 0.759], ["O", "1a", 0.6017, 0.5441, 0.8189], ["O", "1a", 0.6032, 0.0541, 0.5118], ["O", "1a", 0.6357, 0.2333, 0.1218], ["O", "1a", 0.6693, 0.7524, 0.2541], ["O", "1a", 0.693, 0.9617, 0.0607], ["O", "1a", 0.6965, 0.4601, 0.3574], ["O", "1a", 0.8464, 0.4288, 0.9476], ["O", "1a", 0.8496, 0.9371, 0.6415], ["O", "1a", 0.8524, 0.5948, 0.7134], ["O", "1a", 0.8611, 0.1227, 0.8665]], "relaxed_in": "r²SCAN+U (U = 2.5 eV on Fe and 1.4 eV on Ti)", "starting_structure": "a calculated one from the Materials Project"}, "values": {"log_moment_slope_with_log_volume": null, "hydrostatic_bulk_modulus_GPa": null}, "ground_state": {"method": "r²SCAN+U", "program": "dft", "energy_above_hull_meV_per_atom": 15, "magnetic_order": "ferromagnetic", "kind_of_order_is_decided_in_this_method": false}, "notes_on_the_results": {"notes": ["Under pressure the cell's shape doesn't follow smoothly, so the numbers that follow may be far off, and don't count as results. With 2% less and more volume (steps of 0.02 in ln V), and the shape and atoms relaxed, in the same magnetic order, the pressure changes by +1.55 and −2.35 GPa, which is a bulk modulus of 97.3 GPa. Each 1% of volume changes a by 0.79%, b by 0.12% and c by 0.34%, and the angles too. The integral of the spin density's size, which is 0.17 μB per atom, changes by −0.06% when squeezed and by +0.11% when stretched, so d ln m/d ln V is 0.04. The net moment doesn't change.", "Its elastic constants didn't settle whether the structure is mechanically stable, and these results are for it with its symmetry kept.", "The remaining notes are on the crystal's structure and ground state.", "The crystal's relaxation moved far from the starting structure.", "The crystal's relaxation began in space group R3 with 36 atoms in the primitive cell, and didn't keep that symmetry.", "The magnetic order is undecided, since the lowest states are too close to rank with confidence.", "The ground state's Fermi level lies less than 0.1 eV above a gap of about 0.5 eV, with 1 electron between them for every 36 atoms, and less than 0.1 eV below a gap of about 1.2 eV, with 1 hole between them for every 36 atoms.", "The crystal comes out as a metal with its U, which suits insulators: a U favours moments, and an order of charges or orbitals that would open a gap can be missed."]}, "run_times": {"this_property": ["r²SCAN+U relaxation in a fixed cell, 11 runs (36 atoms, 6×6×6 k-mesh, spin-polarised): from 4.3 min (1 step) to 17 min (14 steps) on 16 vCPUs (AMD EPYC), summing to 1.8 h."]}}